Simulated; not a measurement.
{"material": "amorphous La₇₀Ta₃₀ oxide", "nominal_atomic_percent": {"La": 25.0, "O": 64.29, "Ta": 10.71}, "how_its_cells_were_made": "The learned potential PET-MAD-S 1.6 cooled 6 melts of about 101 atoms (starting temperature 4300 to 4500 K) at 95 to 99 K/ps, with its pressure corrected to DFT's, to 45% of their starting temperature, and then to 300 K in a few ps. VASP, in r²SCAN+rVV10 without spin, then relaxed each glass's atoms and volume at 0 K. Springs kept the hot anions from pairing. So fast a quench leaves more disorder than a real glass has, and the composition may really crystallise or unmix.", "cells": 6, "density": {"method": "The volume that VASP's r²SCAN+rVV10 gave after the learned potential's quench.", "known_error": "It was 4% from the measured density (root mean square) in 45 oxide glasses and dense films.", "g_per_cm3": 7.01}, "thermal_conductivity": {"method": "Calculated by the harmonic theory of Allen and Feldman, in r²SCAN+rVV10 without spin, by our plane-wave PAW DFT code. That relaxed each cell's atoms again at its volume, to 0.003 eV/Å, and found its force constants by perturbation theory, at 500 eV and Γ. They were interpolated to 4×4×4 wavevectors, with the long-ranged forces of the Born charges. A mode's diffusivity sums its couplings to the others by the heat flux, and we gave that sum's delta function a Gaussian's standard deviation of 0.88 to 0.91 meV, which is four spacings of the lower half of the modes. The modes have Bose–Einstein statistics, and the structure is frozen at every temperature. Anharmonicity, the long free paths of sound waves, any electrons' heat and a film's interfaces are left out.", "known_error": "It usually reads low, and it failed its check on films. For about 55 bulk oxide glasses at room temperature, it gave a median 0.8 of the measured value, and 0.65 to 1.1 for eight in ten. About a quarter of those were measured as diffusivities, which we multiplied by our own heat capacities. For 19 oxide and nitride films the median was 0.8 too, but that range was 0.5 to 1.6, and it predicted the changes between one laboratory's films no better than assuming none. In–Zn and In–Ga–Zn oxides read 0.45 to 0.75, and no oxide of Hf or Zr could be checked. Other temperatures are nearly unchecked, and the cold values can be much lower still, as Si₃N₄'s was at 100 K.", "numerical_tests": "In tests on three to fourteen oxide cells each, other k-points, a higher cutoff or HSE06 moved the value at 300 K by under 2%. Twice the atoms moved Al₂O₃'s by 2%, and SiO₂'s by −1 ± 8%. VASP's force constants, with our own sum, agreed within 3% in two cells.", "cautions": ["Some of these results are doubtful; see the notes after them."], "at_300_k_w_per_m_k": 0.71, "its_standard_error_over_the_cells": 0.01, "by_cell_at_300_k_w_per_m_k": {"1": 0.693, "2": 0.699, "3": 0.676, "4": 0.704, "5": 0.758, "6": 0.727}, "thermal_diffusivity_at_300_k_mm2_per_s": 0.323, "by_temperature_w_per_m_k": {"100 K": 0.394, "150 K": 0.52, "200 K": 0.608, "250 K": 0.668, "300 K": 0.71, "400 K": 0.76, "500 K": 0.787, "600 K": 0.803}, "notes_on_the_results": {"cautions": ["In cell 5, some interpolated modes away from Γ are imaginary, and are left out.", "In cell 5, halving or doubling the Gaussian changes the value at 100 K by 13%."]}}, "minimum_thermal_conductivity": {"method": "Cahill and Pohl's formula, for comparison, with the speeds of sound from Voigt's averages of VASP's r²SCAN+rVV10 elastic constants. For those a learned potential proposed how the ions follow a strain.", "known_error": "For about 75 oxides and nitrides, the value at 300 K was a median 1.0 times the measured one, and 0.7 to 1.6 for eight in ten. Such cells' Young's moduli average about a fifth under the measured ones, so the speeds are probably a tenth low.", "longitudinal_and_transverse_speeds_km_per_s": [4.3, 2.16], "at_300_k_w_per_m_k": 0.72, "at_high_temperature_w_per_m_k": 0.78}, "thermodynamics": {"method": "Our harmonic sums over the same r²SCAN+rVV10 modes of our DFT code, at constant volume.", "known_error": "They weren't checked against measurements. They leave out anharmonicity, expansion, the glass transition and the configurational entropy.", "heat_capacity_j_per_g_k": {"100 K": 0.153, "150 K": 0.216, "200 K": 0.26, "250 K": 0.291, "300 K": 0.313, "400 K": 0.34, "500 K": 0.355, "600 K": 0.364}, "vibrational_entropy_at_300_k_j_per_k_and_mole_of_atoms": 24.1, "zero_point_energy_mev_per_atom": 57.4}, "vibrations": {"method": "Our sums over the same harmonic r²SCAN+rVV10 modes and Allen–Feldman diffusivities of our DFT code, with the cells pooled. A participation ratio is 1 where all atoms share a mode's energy equally.", "known_error": "They weren't checked against measurements. In four cells of various glasses, VASP's wavenumbers agreed within about 5 cm⁻¹ (root mean square). So small a cell describes the lowest band poorly, and overstates a localised mode's participation ratio.", "columns": ["per cent of the modes", "their mean diffusivity in mm²/s", "per cent of the conductivity at 300 K", "their mean participation ratio at Γ", "per cent of the infrared intensity at Γ, by the Born charges of every cell"], "by_wavenumber_per_cm": {"0 to 50": [3.1, 0.699, 8.2, 0.23, 0.3], "50 to 100": [11.5, 0.434, 18.9, 0.26, 1.6], "100 to 150": [12.2, 0.367, 16.6, 0.3, 4.4], "150 to 200": [10.6, 0.276, 10.5, 0.36, 6.7], "200 to 250": [9.1, 0.208, 6.6, 0.37, 8.9], "250 to 300": [8.4, 0.256, 7.2, 0.33, 20.4], "300 to 350": [8.5, 0.304, 8.1, 0.32, 17.6], "350 to 400": [7.1, 0.305, 6.4, 0.32, 9.0], "400 to 450": [5.6, 0.296, 4.5, 0.3, 4.9], "450 to 500": [5.5, 0.292, 4.0, 0.27, 5.1], "500 to 550": [4.7, 0.294, 3.2, 0.23, 5.0], "550 to 600": [3.8, 0.288, 2.3, 0.2, 5.1], "600 to 650": [3.0, 0.33, 1.9, 0.18, 3.7], "650 to 700": [2.1, 0.282, 1.0, 0.14, 3.6], "700 to 750": [1.6, 0.192, 0.5, 0.1, 1.8], "750 to 800": [1.7, 0.051, 0.1, 0.07, 1.2], "800 to 850": [1.4, 0.021, 0.0, 0.05, 0.6], "850 to 900": [0.2, 0.002, 0.0, 0.03, 0.1]}}, "dielectric_response": {"method": "Perturbation theory in r²SCAN+rVV10 by our DFT code, on a shifted 2×2×2 mesh, with the ions' part from the harmonic modes at Γ. One soft mode can dominate that part in a cell, so these are medians over every cell.", "known_error": "These weren't themselves checked against measurements. In 356 oxide cells both constants were a median 2% above those of a method in VASP, whose static constant erred by about 25% against measured oxides. That one was 1.6 to 1.8 times too high for five of nine films with much La or Zr, and only 0.4 to 0.6 of the four highest measured constants, those of Nb₂O₅, SrTa₂O₆, LaLuO₃ and a bismuth borate.", "electronic_dielectric_constant": 4.29, "static_dielectric_constant": 24.1, "mean_born_charges_e": {"La": 4.2, "O": -2.55, "Ta": 5.52}}, "run_times": ["r²SCAN+rVV10 relaxation, perturbation theory with a field and Allen–Feldman sums in our DFT code, 6 runs (100 to 101 atoms): 694 to 860 s each on 16 vCPUs (AMD EPYC)."]}